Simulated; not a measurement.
{"formula": "MgPd2", "space_group": "Pnma", "property": "Seebeck coefficient against doping and temperature", "of": {"carriers": "holes"}, "method": {"name": "Boltzmann equation at a constant relaxation time, on HSE06's bands with spin–orbit coupling, as our own script fitted them to its levels and r²SCAN's", "program": "The DFT code and BoltzTraP2 26.3.1", "known_error": "In our tests on five undoped semimetals at 300 K, it had the wrong sign in two, and missed the measured coefficients by 8 to 79 μV/K, while it gave another, Fe₂VAl, a false gap of about 1 eV. In later tests with the DFT code on ScAs and WSi₂, whose bands overlap by over 1 eV, it had the right signs, and missed their small coefficients by up to 7 μV/K. Our only test on a doped crystal whose bands overlap by over 0.1 eV in r²SCAN was Cu₃SbSe₄, which is really a semiconductor, and there it missed measured coefficients by up to 370 μV/K."}, "notes": ["Each mass is that of one parabolic band with as many holes and the same conductivity or Seebeck coefficient. Those are of the holes alone, and count the undoped crystal's own among them.", "The values without an axis are for grains of all orientations side by side.", "While one sign of carrier conducts, the coefficient depends on how the relaxation time changes with energy, and not on its length. The second set of values has scattering in proportion to the density of states, which in doped crystals missed measurements by more, nearly always falling short, and sometimes had the wrong sign. Among undoped semimetals it had the measured sign in CoSi, NbP, NbAs, TaAs and ScAs, but on r²SCAN's bands not in Fe₂VAl.", "Doping only moves the Fermi level in the static crystal's bands, which is crude at 10²¹ per cm³. Phonon drag and polarons are left out, and whether the crystal can be so doped or so heated isn't calculated."], "caution": "Some of these results are doubtful; see the notes after them.", "values": {"seebeck_coefficient_microvolt_per_K": null}, "structure": {"cell": {"a": 5.47, "b": 4.146, "c": 8.089}, "sites": [["Mg", "4c", 0.1664, 0.25, 0.0979], ["Pd", "4c", 0.0694, 0.25, 0.7643], ["Pd", "4c", 0.1571, 0.25, 0.4272]], "relaxed_in": "r²SCAN", "starting_structure": "a calculated one from the Materials Project"}, "ground_state": {"method": "r²SCAN", "program": "dft", "energy_above_hull_meV_per_atom": 0, "magnetic_order": "none"}, "notes_on_the_results": {"notes": ["The fit to HSE06's levels misses by more than our check allows. The interpolation misses further points by about 20 meV, which is more than our check allows. So the figures are only a guide, and aren't counted as this crystal's values.", "The bands are r²SCAN's, corrected by a fit to HSE06's own levels at 64 k-points. Near the edges the fit misses a point that is left out of it by about 74 meV, on average.", "The bands have an overlap of 1.78 eV, against an overlap of 1.27 eV in r²SCAN with spin–orbit coupling. A narrow gap or an overlap can change much with the method, and these results with it. HSE06 was made self-consistent on a thin k-mesh, which can widen a narrow gap by about 0.05 eV.", "Within 0.3 eV of their top, the valence bands have maxima at a point near k = (0, 0.21, 0.4) (4 valleys). Here k is in the reciprocal axes of the conventional cell. Valleys with a barrier of under 15 meV between them count as one.", "BoltzTraP2 interpolated the bands from 807 k-points that symmetry leaves distinct, and misses further points in and around the overlap by about 20 meV.", "If the real crystal has a gap, even HSE06 may leave it too narrow or closed, since the structure was relaxed without one, which can move the bonds that set it.", "The undoped crystal's own electrons and holes change the coefficient by 10 μV/K or more up to 10²¹ per cm³ at 300 K, up to 10²¹ at 600 K and up to 10²¹ at 900 K, and the second set's often at heavier doping and lower temperature too. Those values, of which some even have their sign reversed, hang on the overlap, and on giving electrons and holes the same relaxation time.", "The undoped values hang on the overlap, and the coefficient above all on the assumption that electrons and holes have the same relaxation time.", "No doping that was calculated gives the coefficient the carriers' own sign, so they have no power factor."]}, "run_times": {"this_property": ["r²SCAN+SOC single point with band energies, 17 runs (12 atoms, 288 k-points): from 30 s (bands at 10 k-points) to 94 s (bands at 73 k-points) on 16 vCPUs (AMD EPYC), summing to 14 min.", "Gaussian-process model of a hybrid's correction to the bands, 5 runs: 1 to 3 s each on 4 vCPUs, summing to 12 s.", "HSE06+SOC single point with band energies, 5 runs (12 atoms, 24 k-points, light settings): from 6.5 min (bands at 9 k-points) to 13 min (bands at 12 k-points) on 16 vCPUs (AMD EPYC), summing to 49 min.", "BoltzTraP2, band interpolation and Boltzmann transport (12 atoms, 26 bands, 807 irreducible k-points): 31 s on 4 vCPUs (Intel Xeon).", "BoltzTraP2, band interpolation and search for valleys (12 atoms, 26 bands, 807 irreducible k-points): 20 s on 4 vCPUs (Intel Xeon).", "Together these used 17 vCPU-hours."]}}